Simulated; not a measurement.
{"formula": "Li2MgVF6", "space_group": "R3", "property": "magnetic ordering temperature, exchange couplings and magnons", "method": {"name": "r²SCAN+U (U = 1 eV on V) fit to collinear orders' energies, with a classical Monte Carlo", "program": "The DFT code and UppASD 6.0.2", "known_error": "On oxides and fluorides with a U it was mostly too low, and came within a quarter of the measured ordering temperature for 7 of 9 in our first test but only 1 of 11 in a second, where it gave 0.1 to 2 times the measured one, and it was far too high for a ferromagnetic iodide."}, "notes": ["These values belong to the calculated collinear order, which may well not be the real one, and another order would have others.", "The couplings are from the energies of collinear orders, with the relaxed crystal held. 18 runs were made, in cells of up to 40 atoms. The k-meshes have 24 to 60 points.", "The model leaves out anisotropy, which can hold a collinear order against a small gain.", "The Curie–Weiss temperature is much rougher than an ordering temperature, and can have the wrong sign where couplings compete.", "A coupling's neighbours are the number of such pairs that an atom of its first site has, on average.", "With the same couplings, quantum spins S would have mean-field and Curie–Weiss temperatures (S + 1)/S times as large as these classical ones.", "With a U the couplings and magnons may still be too strong. Classical spins order too low, which can hide that in the temperature.", "The remaining notes are on the crystal's structure and ground state.", "In our tests on five chlorides and bromides, the gap in r²SCAN with a U was up to 1.5 eV too narrow. We have tested no fluoride, whose gap may be several eV too narrow.", "r²SCAN+U can choose the wrong magnetic order, or give one to a crystal that really has none."], "caution": "Some of these results are doubtful; see the notes after them.", "structure": {"cell": {"a": 5.085, "c": 13.894}, "sites": [["Li", "3a", 0, 0, 0], ["Li", "3a", 0, 0, 0.4975], ["Mg", "3a", 0, 0, 0.2062], ["V", "3a", 0, 0, 0.7052], ["F", "9b", 0.0048, 0.6995, 0.1142], ["F", "9b", 0.0183, 0.3431, 0.2776]], "relaxed_in": "r²SCAN+U (U = 1 eV on V)", "starting_structure": "a calculated one from the Alexandria database"}, "values": {"curie_temperature_K": null, "mean_field_temperature_K": null, "curie_weiss_temperature_K": -0.9, "model_keeps_the_order": false, "magnon_bandwidth_meV": null, "mean_spins_with_what_they_induce_μB": {"V": 3.0}, "chief_couplings": [{"pair": "V–V", "distance_Å": 5.09, "neighbours": 6, "J_meV": -0.05}, {"pair": "V–V", "distance_Å": 5.48, "neighbours": 6, "J_meV": 0.01}, {"pair": "V–V", "distance_Å": 7.48, "neighbours": 6, "J_meV": 0.0}, {"pair": "V–V", "distance_Å": 8.81, "neighbours": 6, "J_meV": 0.0}]}, "ground_state": {"method": "r²SCAN+U", "program": "dft", "energy_above_hull_meV_per_atom": 20, "magnetic_order": "ferromagnetic", "kind_of_order_is_decided_in_this_method": false}, "notes_on_the_results": {"notes": ["They are fitted to E = −Σ J e·e over pairs of unit vectors, so a positive J favours parallel spins. There are 6 couplings, out to 9.0 Å, which take in those of longer bonds. Of the couplings, 2 are too small to tell from none, and taken as none. The fit misses the energies by 0.00 meV per spin, where those energies span 0.26 meV per spin. One of the orders lies 0.18 meV per spin below the calculated order.", "All of one atom's couplings add up to: V −0.23 meV.", "Cooled in UppASD, the model ends in a spiral or canted state, 0.19 meV per spin below this order. In that state the V–V pairs at 5.09 Å that are parallel in this order have a mean cosine of −0.49, and the V–V pairs at 5.48 Å that are parallel in this order have a mean cosine of +0.08.", "In a classical Monte Carlo (UppASD) the cooled state orders at 0.21 K, against 0.60 K in mean field. Since that state isn't the collinear order that was calculated, neither of its temperatures is given as a value. In one direction the order has next to no stiffness, so the Monte Carlo's figure depends much on the shape of the sample that was simulated, and isn't given as a value.", "The remaining notes are on the crystal's structure and ground state.", "The magnetic order is undecided, since the lowest states are too close to rank with confidence.", "The gap depends on the order: in r²SCAN+U and on the same k-points, another state, with opposed spins and no net moment, has a gap that is 0.18 eV wider."]}, "run_times": {"this_property": ["r²SCAN+U single point, 2 runs (20 atoms, 49 k-points, spin-polarised): 22 to 26 s each on 4 vCPUs (Intel Xeon).", "r²SCAN+U single point, 16 runs (spin-polarised): from 16 s (20 atoms, 60 k-points) to 37 s (40 atoms, 30 k-points) on 16 vCPUs (Intel Xeon), summing to 6.4 min.", "UppASD, classical Heisenberg Monte Carlo temperature scan with the model's ground state (1 spin and 12 couplings per cell, supercells of some thousands of spins): 23 s on 16 vCPUs (Intel Xeon).", "Together these used 1.9 vCPU-hours."]}}